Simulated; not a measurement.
{"title": "Selective deposition: binding and first reactions of butanal on bare Mo(110)", "notation": "A star marks what is bound to the surface.", "series": [{"series": "Selective deposition: butanal on each surface", "what_changes": "the surface"}, {"series": "Selective deposition: each inhibitor on bare Mo(110)", "what_changes": "the inhibitor"}], "method": {"slab": "The slab was cut from the bulk crystal, with 4 atomic layers. The lowest 2 are held at the bulk's places. For this record DFT relaxed all but the 32 held atoms of the slab's 64 (Mo₆₄), in a periodic cell of 10.89 by 10.89 Å at 109° (1.12 nm²) that is 27.5 Å high.", "dft": "Plane-wave PAW DFT, with a cutoff of 540 eV (around which the plane waves fade out), a 3×3 mesh of k-points centred on Γ, Gaussian smearing of 0.2 eV and a dipole correction. Each gas is one molecule in a box, at the same cutoff. Structures were converged on r²SCAN+rVV10's own forces, to 0.03 eV/Å unless a doubt says otherwise, by our optimiser, in which a learned potential only chooses the next point. Each energy is then a single point with a search for lower electronic states, magnetic ones included. The values in optB88-vdW, rev-vdW-DF2 and RPBE are such single points on r²SCAN+rVV10's structures, and not those methods' own minima or saddles. RPBE has no dispersion term, so can put a state that dispersion binds, as it does a large adsorbed molecule, far too high.", "search_for_poses": "Poses of the whole molecule were proposed by the learned potential PET-MAD-S 1.6.0 and another learned potential, from 240 starts and by brief heating. DFT relaxed 6 of the lowest. The bound state is the lowest that stayed whole, of those and of the reactions' own starts, and a lower one may exist.", "search_for_reactions": "The sorts of reaction were chosen by rule, from the molecule's groups and the face's sites. Each was searched with the potential PET-MAD (PET-MAD-S 1.6, learned from r²SCAN without spin), with D3(BJ) added, from many docked starts at a few sites of each kind and from the lowest poses, by climbing from half-made bonds and by driving them. DFT followed the likeliest paths of the likeliest sorts, going by their tops and by how firmly their products are held. A product is its own path's, and a lower one may lie at another site. A saddle has a negative curvature in DFT, and was followed down on both sides. No barrier was searched for between the gas, the bound state and a path's own start. A lower path, or another reaction altogether, may exist.", "warnings": "The optimiser's points go through the program's interface for dynamics, which can warn of a trajectory's energy whenever the search jumps to an unrelated structure. A real change of electronic state at a given structure shows against its single point, and is then listed as a doubt.", "states": "All of these are r²SCAN+rVV10's, unless a key names another method. An atom's number is its place in the cell, and a bonded neighbour is any atom within about 1.3 times the sum of the covalent radii, which at a saddle can be a mere contact. Energies count from the surface before the step, with any arriving gas far away. An imaginary wavenumber is from DFT's curvature along a direction that the optimiser's model gave, so its size is a lower limit. Where a molecule has no bound empty level, its LUMO is a state of its box. A d band's centre is taken from 10 eV below the Fermi level to 5 eV above. The dipole is the whole cell's, and is positive where its positive end is on top. Lists of vibrations hold the other atoms still, and so can give a smaller imaginary one. Positions are those of the molecule and the atoms that hold it, with the vacuum along +z."}, "known_errors": ["This method's transition states missed our check against measurements: r²SCAN+rVV10 put 18 of 19, mostly of small molecules on silicon and metals, lower against the gas than experiments do, and was off by 0.38 eV on average (76% of their mean size, or 3.7 decades in a rate at 250 °C), and rev-vdW-DF2 by 0.30 eV (59%). A second check judged r²SCAN+rVV10's mean errors by pass marks that we fixed beforehand. Its measurements are mostly of small molecules, and its desorptions mostly of weakly bound ones, near 200 K. The 55 free-energy barriers to desorption from metals were 22% off, mostly too high, which passes, but is no better than guessing one value for all (rev-vdW-DF2 was 30% off, mostly too low, and misses). Without Au and Ag r²SCAN+rVV10's error is 32%, which would miss. The 31 on bare oxides and graphite were 18% off, which passes (rev-vdW-DF2 was 29% off, and misses). The 20 prefactors of desorption were 1.5 decades off, mostly too high, which only just passes, but is no better than guessing one value for all. The 16 free-energy barriers to a first reaction on metals were 26% off, mostly too low, which misses (rev-vdW-DF2 was 26% off, mostly too low, and misses). The 14 free-energy barriers to a layer's decomposition on metals were 51% off, mostly too high, which misses, and is no better than guessing one value for all (rev-vdW-DF2 was 50% off, and misses). The worst was four times too high, in a perfect layer that left its fragments no free site, and 3 more layers gave no value. The 10 chances that a precursor reacts at a collision were 4.2 decades off, too high in 8, which misses, and is no better than guessing one value for all (rev-vdW-DF2 was 4.0 decades off, too high in 8, and misses). About half of those references are our estimates from the dose that saturates a face, whereas the calculation is for its best site. The 12 chances that H₂ or CH₄ reacts at a collision with a metal were 1.6 decades off, too high in 12, which passes (rev-vdW-DF2 was 1.0 decades off, too high in 10, and passes). The 43 full layers' densities were 27% off, which misses. On metals the outcome was right for 42 of 43 molecules that react on heating, and 18 of 27 that leave whole, which misses. Another 5 of its slowest cases hadn't ended. No rate was checked for a precursor of Mo, Ru or Hf, on a native oxide, or for any precursor on a layer.", "In r²SCAN+rVV10, 39 bound states moved by 0.02 eV on average (1% of the binding), and by 0.2 eV at most. The tops of 34 fastest reactions moved by 0.11 eV (11% of the barrier): four were lower by 0.1 to 0.5 eV, and three were higher, the worst by 0.8 and 1.2 eV. Once a slower reaction's top fell by 0.5 eV, which made it the fastest. Both searches share their potentials and their rules for sites, so they can miss the same path.", "Outside the rates, energies are electronic ones, extrapolated to no smearing, with no zero-point, thermal or entropy terms and no spin–orbit coupling. They hold for this slab and coverage, and the slab's size wasn't varied for this case.", "The face is one ideal slab, without steps, defects or impurities other than any that its description names, and it carries one such molecule in each cell.", "These are calculated steps on ideal slabs, and no forecast of whether or where a film grows, even where the methods agree. A rule that we built on such steps called 22 of 50 published cases of selective deposition rightly (44%), where always saying “no selectivity” gets 25."], "binding": {"value": {"quantity": "adsorption energy, which is negative where it binds. With its sign turned it's the barrier to desorption, if none lies in the way of adsorption", "eV": {"r²SCAN+rVV10": -2.6, "optB88-vdW": -2.25, "rev-vdW-DF2": -2.31, "RPBE": -1.01}, "agreement": "The slab's 3 methods with dispersion agree on the sign, and span 0.35 eV, or 13% of r²SCAN+rVV10's value. RPBE, without dispersion, has the same sign as r²SCAN+rVV10."}, "relaxed_poses_above_the_lowest_in_r²SCAN+rVV10_eV": "0.00, 0.05, 0.05, 0.08, 0.10, 0.20. These are the relaxations' own energies, before any search for a lower magnetic state.", "held_by": "2 bonds between its O and the face's Mo and 4 bonds between its C and the face's Mo", "shortest_distances_Å": {"its O to the face's Mo": 2.08, "its C to the face's Mo": 2.26}, "its_most_stretched_bond": "C–O, by 18%", "states": {"the surface alone": {"bonded_neighbours_Å": {"Mo49": "10 Mo at 2.65 to 3.15", "Mo54": "10 Mo at 2.65 to 3.14"}, "bader_charges_e": {"Mo49": -0.07, "Mo54": -0.07}, "work_function_eV": 4.74, "d_band_centres_from_the_fermi_level_eV": {"Mo49": -0.34, "Mo54": -0.34}, "dipole_e_Å": 0.08}, "the free molecule": {"bonded_neighbours_Å": {"C68": "H77 1.11, O69 1.20, C67 1.50", "O69": "C68 1.20"}, "bader_charges_e": {"C68": 1.07, "O69": -1.17}, "homo_lumo_gap_eV": {"r²SCAN+rVV10": 4.53}}, "the bound molecule": {"bonded_neighbours_Å": {"Mo49": "O69 2.08, C68 2.63, 10 Mo at 2.67 to 3.33", "Mo54": "H77 2.10, C68 2.26, 10 Mo at 2.61 to 3.33", "C68": "H77 1.14, O69 1.42, C67 1.51, Mo54 2.26, Mo53 2.35, Mo49 2.63", "O69": "C68 1.42, Mo49 2.08, Mo50 2.25"}, "bader_charges_e": {"Mo49": 0.29, "Mo54": 0.13, "C68": 0.08, "O69": -1.12, "sum over the atoms from the gas": -1.02}, "work_function_eV": 4.12, "dipole_e_Å": 0.45}}, "vibrations": {"method": "r²SCAN+rVV10, harmonic, with imaginary wavenumbers written as negative", "moving_atoms": "C4H8O", "zero_point_energy_less_the_reactants_eV": -0.03, "wavenumbers_per_cm": [3104, 3077, 3043, 3031, 3005, 2982, 2524, 2294, 1551, 1491, 1489, 1462, 1401, 1351, 1304, 1276, 1236, 1219, 1162, 1119, 1083, 1056, 1037, 900, 887, 809, 713, 516, 459, 443, 366, 292, 263, 227, 189, 151, 108, 53, 36]}, "positions_Å": "Mo49 3.59 5.07 12.61; Mo50 2.71 7.66 12.70; Mo53 6.30 5.18 12.72; Mo54 5.51 7.78 12.55; C65 7.72 5.14 16.85; C66 6.79 6.14 16.18; C67 5.80 5.47 15.23; C68 5.09 6.42 14.30; O69 3.66 6.35 14.25; H70 8.40 5.63 17.53; H71 8.32 4.61 16.10; H72 7.15 4.39 17.41; H73 6.22 6.71 16.92; H74 7.38 6.87 15.61; H75 5.06 4.86 15.76; H76 6.41 4.65 14.68; H77 5.35 7.49 14.62"}, "reactions": [{"sort": "scission of one of its C–H bonds", "equation": "butanal → C₄H₇O* + H*, by C–H scission", "reacting_bonds": {"where_the_path's_search_began": "at a C bonded to two C and two H, over one Mo atom", "bonds_to_break": ["C67–H76"], "pairs_that_the_search_drew_together": ["H76–Mo53", "C67–Mo53"]}, "outcome": "One saddle was found on the path.", "values": [{"quantity": "barrier, from the bound molecule to the highest saddle", "eV": {"r²SCAN+rVV10": 0.28, "optB88-vdW": 0.3, "rev-vdW-DF2": 0.26, "RPBE": 0.35}, "agreement": "The slab's 3 methods with dispersion span 0.04 eV, or 14% of r²SCAN+rVV10's value."}, {"quantity": "energy of the highest saddle, from the reactants apart", "eV": {"r²SCAN+rVV10": -2.32, "optB88-vdW": -1.96, "rev-vdW-DF2": -2.04, "RPBE": -0.65}, "agreement": "The slab's 3 methods with dispersion agree on the sign, and span 0.36 eV, or 16% of r²SCAN+rVV10's value. RPBE, without dispersion, has the same sign as r²SCAN+rVV10."}, {"quantity": "reaction energy with all the products on the surface, from the reactants apart", "eV": {"r²SCAN+rVV10": -2.87, "optB88-vdW": -2.48, "rev-vdW-DF2": -2.55, "RPBE": -1.08}, "agreement": "The slab's 3 methods with dispersion agree on the sign, and span 0.39 eV, or 14% of r²SCAN+rVV10's value. RPBE, without dispersion, has the same sign as r²SCAN+rVV10."}], "states": [{"state": "the path's start", "is": "a minimum", "energy_eV": -2.6, "lengths_Å": {"C67–H76": 1.16, "H76–Mo53": 2.04, "C67–Mo53": 2.58}, "bonded_neighbours_Å": {"Mo53": "H76 2.04, C68 2.35, C67 2.58, 10 Mo at 2.72 to 3.20", "C67": "H75 1.09, H76 1.16, C68 1.51, C66 1.53, Mo53 2.58", "H76": "C67 1.16, Mo53 2.04"}, "bader_charges_e": {"Mo53": 0.22, "C67": -0.01, "H76": -0.08, "sum over the atoms from the gas": -1.02}, "work_function_eV": 4.12, "dipole_e_Å": 0.45, "other_bonds_since_the_reactants": "Mo49–C68, Mo49–O69, Mo50–O69, Mo53–C68, Mo54–C68 and Mo54–H77 formed"}, {"state": "the saddle", "is": "a saddle", "energy_eV": -2.32, "lengths_Å": {"C67–H76": 1.58, "H76–Mo53": 1.8, "C67–Mo53": 2.37}, "imaginary_wavenumber_per_cm": 970, "bonded_neighbours_Å": {"Mo53": "H76 1.80, C68 2.33, C67 2.37, 10 Mo at 2.73 to 3.20", "C67": "H75 1.09, C68 1.46, C66 1.52, Mo53 2.37", "H76": "Mo53 1.80"}, "bader_charges_e": {"Mo53": 0.34, "C67": -0.11, "H76": -0.2, "sum over the atoms from the gas": -1.17}, "work_function_eV": 4.13, "dipole_e_Å": 0.44, "other_bonds_since_the_reactants": "Mo49–C68, Mo49–O69, Mo50–O69, Mo53–C68, Mo54–C68 and Mo54–H77 formed"}, {"state": "the path's end", "is": "a minimum", "energy_eV": -2.87, "lengths_Å": {"C67–H76": 2.56, "H76–Mo53": 2.0, "C67–Mo53": 2.3}, "bonded_neighbours_Å": {"Mo53": "H76 2.00, C67 2.30, C68 2.40, 10 Mo at 2.70 to 3.22", "C67": "H75 1.09, C68 1.43, C66 1.51, Mo53 2.30", "H76": "Mo56 1.90, Mo53 2.00, Mo52 2.01"}, "bader_charges_e": {"Mo53": 0.43, "C67": -0.17, "H76": -0.48, "sum over the atoms from the gas": -1.55}, "work_function_eV": 4.25, "dipole_e_Å": 0.36, "other_bonds_since_the_reactants": "Mo49–C68, Mo49–O69, Mo50–O69, Mo52–H76, Mo53–C68, Mo54–C68, Mo54–H77 and Mo56–H76 formed"}], "vibrations_at_its_top": {"method": "r²SCAN+rVV10, harmonic, with imaginary wavenumbers written as negative", "moving_atoms": "C4H8O", "zero_point_energy_less_the_reactants_eV": -0.17, "wavenumbers_per_cm": [3103, 3075, 3066, 3017, 2993, 2977, 2549, 1747, 1486, 1481, 1451, 1398, 1362, 1310, 1274, 1202, 1166, 1131, 1100, 1068, 1059, 1033, 903, 868, 778, 592, 495, 482, 452, 423, 347, 288, 235, 195, 170, 119, 79, 38, -974]}, "positions_Å": {"the saddle": "Mo49 3.58 5.06 12.60; Mo50 2.72 7.66 12.69; Mo53 6.30 5.15 12.75; Mo54 5.51 7.77 12.55; C65 7.91 4.68 16.41; C66 6.96 5.80 16.00; C67 5.85 5.36 15.07; C68 5.13 6.39 14.34; O69 3.72 6.34 14.25; H70 8.63 5.03 17.16; H71 8.48 4.31 15.55; H72 7.36 3.84 16.84; H73 6.48 6.22 16.89; H74 7.53 6.61 15.53; H75 5.18 4.62 15.52; H76 6.54 4.19 14.26; H77 5.46 7.43 14.64", "the path's end": "Mo49 3.59 5.10 12.61; Mo50 2.71 7.67 12.69; Mo52 4.50 2.58 12.59; Mo53 6.35 5.17 12.81; Mo54 5.50 7.79 12.53; Mo56 7.28 2.54 12.59; C65 8.19 5.13 16.08; C66 7.04 6.10 15.89; C67 5.91 5.58 15.03; C68 5.08 6.52 14.34; O69 3.69 6.40 14.26; H70 8.93 5.51 16.79; H71 8.72 4.94 15.13; H72 7.84 4.15 16.43; H73 6.63 6.35 16.87; H74 7.42 7.04 15.46; H75 5.38 4.73 15.46; H76 5.98 3.41 13.68; H77 5.37 7.61 14.56"}}], "rates": {"about": "Rates are by transition-state theory, from each named method's energies on r²SCAN+rVV10's structures, with a value for each temperature. The spread is the range of the methods' logarithms. rev-vdW-DF2 and optB88-vdW are close kin, so their agreement shows little. Gases are ideal, with their translation, rigid rotation, symmetry number and spin. Calculated vibrations are r²SCAN+rVV10's harmonic ones, of the whole molecule and of the surface's light atoms that it engages. A small imaginary one counts as real, and any under 50 cm⁻¹ is raised to that. Every site is taken to cover 0.2 nm², to match the calculated one, to ignore its neighbours and to trap each molecule that strikes it while it's empty. Desorption follows from that by detailed balance. “At once” marks a constant over kT/h, about 10¹³ s⁻¹, where this theory fails and no spread is given. A reaction's rate is how fast an unreacted site is converted for good, if that were its only reaction. A product can fall back until its by-product leaves, or until a further step uses it up, which is assumed to take a second. Only the time that a site spends unreacted is counted, so a rate can exceed that step's. An H atom that splits off an arriving molecule on a metal is assumed not to return. The rate includes the wait for a molecule, so it can't exceed the collisions, and methods that all reach that limit may still differ on the barrier. Tunnelling, other conformers and a weakly bound molecule's free gliding are left out, so the spread isn't the whole error. These are single steps on an ideal face, and not rates of growth.", "celsius": [150, 250, 350, 450], "gas_pressure_Pa": 10, "log10_collisions_with_a_site_per_second": [4.5, 4.4, 4.4, 4.4], "the_whole_molecule": {"vibrations": "calculated", "entropy_of_adsorption_J_per_mol_K_at_250_C_and_1_bar": -200, "desorption": {"log10_prefactor_per_second_at_250_C": 18.7, "arrhenius_activation_energy_eV_at_250_C": {"r²SCAN+rVV10": 2.59, "rev-vdW-DF2": 2.29, "optB88-vdW": 2.24}, "log10_rate_constant_per_second": {"r²SCAN+rVV10": [-12.1, -6.2, -2.2, 0.6], "rev-vdW-DF2": [-8.6, -3.4, 0.1, 2.7], "optB88-vdW": [-8.0, -2.9, 0.6, 3.0], "spread": [4.1, 3.3, 2.8, 2.4]}}, "log10_share_of_sites_taken_if_it_did_not_react": {"r²SCAN+rVV10": [0.0, 0.0, 0.0, 0.0], "rev-vdW-DF2": [0.0, 0.0, 0.0, 0.0], "optB88-vdW": [0.0, 0.0, 0.0, 0.0], "spread": [0.0, 0.0, 0.0, 0.0]}}, "reactions": [{"equation": "butanal → C₄H₇O* + H*, by C–H scission", "note": "By r²SCAN+rVV10 at 250 °C its H could return within a second, so its rate holds only if that H is carried off.", "vibrations": "calculated", "over_its_transition_state_from_the_bound_molecule": {"log10_prefactor_per_second_at_250_C": 13.1, "arrhenius_activation_energy_eV_at_250_C": {"r²SCAN+rVV10": 0.19, "rev-vdW-DF2": 0.17, "optB88-vdW": 0.2}, "log10_rate_constant_per_second": {"r²SCAN+rVV10": [10.9, 11.3, 11.6, 11.8], "rev-vdW-DF2": [11.1, 11.5, 11.7, 11.9], "optB88-vdW": [10.7, 11.2, 11.5, 11.7], "spread": [0.4, 0.3, 0.2, 0.2]}}, "log10_reverse_rate_constant_per_second": {"r²SCAN+rVV10": [6.5, 7.8, 8.7, 9.3], "rev-vdW-DF2": [7.0, 8.2, 9.0, 9.6], "optB88-vdW": [6.8, 8.0, 8.9, 9.5], "spread": [0.5, 0.4, 0.3, 0.3]}, "log10_chance_that_a_colliding_molecule_reacts_before_it_leaves": {"r²SCAN+rVV10": [0.0, 0.0, 0.0, 0.0], "rev-vdW-DF2": [0.0, 0.0, 0.0, 0.0], "optB88-vdW": [0.0, 0.0, 0.0, 0.0], "spread": [0.0, 0.0, 0.0, 0.0]}, "log10_rate_per_site_per_second": {"r²SCAN+rVV10": [4.5, 4.4, 4.4, 4.4], "rev-vdW-DF2": [4.5, 4.4, 4.4, 4.4], "optB88-vdW": [4.5, 4.4, 4.4, 4.4], "spread": [0.0, 0.0, 0.0, 0.0]}}]}, "run_times": ["placing of the adsorbate's starts, by geometry alone: 3 s on 4 vCPUs (AMD EPYC).", "relaxations with a learned potential, and not DFT, 2 runs (77 atoms): 2 to 34 s each on one shared H100.", "anneals by molecular dynamics, and relaxations with a learned potential, and not DFT, 2 runs (77 atoms): 39 to 50 s each on one shared H100.", "search for poses with the learned potential PET-MAD-S 1.6.0 and D3 (77 atoms): 568 s on 16 vCPUs (Intel Xeon).", "r²SCAN+rVV10 relaxation, with the learned potential PET-MAD choosing the steps, 8 runs (64 to 77 atoms): 94 to 223 s each on 16 vCPUs (AMD EPYC).", "r²SCAN+rVV10 single point, with a search for lower electronic states, 6 runs (64 to 77 atoms): 579 to 1,197 s each on 16 vCPUs (AMD EPYC, Intel Xeon).", "r²SCAN+rVV10 relaxation of a molecule in the DFT code, with the learned potential PET-MAD choosing the steps (13 atoms): 31 s on 8 vCPUs (AMD EPYC).", "r²SCAN+rVV10 single point of a molecule in the DFT code, with a search for lower electronic states (13 atoms): 35 s on 8 vCPUs (AMD EPYC).", "search for the step's paths with the learned potential PET-MAD and D3(BJ) (77 atoms): 2,157 s on 16 vCPUs (AMD EPYC).", "r²SCAN+rVV10 search for saddles and their ends in the DFT code, with the learned potential PET-MAD choosing the steps (77 atoms): 2,947 s on 16 vCPUs (AMD EPYC).", "rev-vdW-DF2 single point of a molecule in the DFT code, with a search for lower electronic states (13 atoms): 27 s on 8 vCPUs (AMD EPYC).", "optB88-vdW single point of a molecule in the DFT code, with a search for lower electronic states (13 atoms): 20 s on 8 vCPUs (AMD EPYC).", "RPBE single point of a molecule in the DFT code, with a search for lower electronic states (13 atoms): 12 s on 8 vCPUs (AMD EPYC).", "rev-vdW-DF2 single point, with a search for lower electronic states, 2 runs (64 to 77 atoms): 327 to 477 s each on 16 vCPUs (AMD EPYC).", "optB88-vdW single point, with a search for lower electronic states, 2 runs (64 to 77 atoms): 302 to 402 s each on 16 vCPUs (AMD EPYC).", "RPBE single point, with a search for lower electronic states, 2 runs (64 to 77 atoms): 357 to 444 s each on 16 vCPUs (AMD EPYC).", "rev-vdW-DF2 single points on 3 structures in the DFT code, with a search for lower electronic states (77 atoms): 2,592 s on 16 vCPUs (AMD EPYC).", "optB88-vdW single points on 3 structures in the DFT code, with a search for lower electronic states (77 atoms): 1,134 s on 16 vCPUs (AMD EPYC).", "RPBE single points on 3 structures in the DFT code, with a search for lower electronic states (77 atoms): 919 s on 16 vCPUs (AMD EPYC).", "r²SCAN+rVV10 force constants by finite differences in the DFT code, 3 runs (77 atoms): 4,523 to 4,909 s each on 16 vCPUs (AMD EPYC).", "r²SCAN+rVV10 force constants by finite differences in the DFT code (13 atoms): 413 s on 8 vCPUs (AMD EPYC)."]}